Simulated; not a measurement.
{"formula": "HfTiNbRh", "space_group": "P4mm", "property": "orbital make-up of the electronic states", "method": {"name": "r²SCAN, with Löwdin's projections of the states", "program": "our DFT code", "known_error": "In our tests on 61 crystals, our DFT code and VASP agreed within 0.05 eV on a centre and 1 point on a share nine times in ten, but another choice of orbitals often changes a share by 10 to 60% of itself, and typically moves a centre by 0.1 eV, or by 0.3 for an early metal's d and 0.7 for a metal's p."}, "notes": ["Our DFT code projects the states on free atoms' orbitals, made orthogonal by Löwdin's method, and our own script averages over energy, so counts and shares are approximate.", "A shell's centre is the mean energy of the middle 80% of its filled states, over all its element's atoms, and its marks are the means around their 10% and 90% points. Its count includes its share of the bonds, so a formally empty shell has one too.", "Energies are from the Fermi level, and states are counted down to −12 eV, or −17 for Hf 5d, Ti 3d and Nb 4d. A shell may have gaps between its marks, so its centre is a mean and needn't be a level. Weight in a distant band can pull a mark far out, and the centre too.", "Densities of states are of both spins, and are converged to about 5%, except beside narrow peaks and in dips. Those at the Fermi level are averaged over about 0.1 eV, so beside a steep edge they take in its tail.", "The rest of the states lies in shells that aren't named, such as most elements' outer s, or in no orbital, as between the atoms. Most metals' empty p shells aren't projected on, so their neighbours' counts and shares take in part of that weight.", "These states are calculated without spin–orbit coupling, which would split Hf 5d."], "structure": {"cell": {"a": 3.195, "c": 6.752}, "sites": [["Hf", "1a", 0, 0, 0], ["Ti", "1a", 0, 0, 0.4722], ["Nb", "1b", 0.5, 0.5, 0.723], ["Rh", "1b", 0.5, 0.5, 0.2448]], "relaxed_in": "r²SCAN", "starting_structure": "a calculated one from the Alexandria database"}, "values": {"filled_shells": {"Hf 5d": {"electrons_per_atom": 3.0, "centre_eV": -2.22, "lower_mark_eV": -4.3, "upper_mark_eV": -0.3}, "Ti 3d": {"electrons_per_atom": 2.8, "centre_eV": -1.71, "lower_mark_eV": -3.8, "upper_mark_eV": -0.2}, "Nb 4d": {"electrons_per_atom": 4.4, "centre_eV": -1.61, "lower_mark_eV": -3.4, "upper_mark_eV": -0.4}, "Rh 4d": {"electrons_per_atom": 8.3, "centre_eV": -3.19, "lower_mark_eV": -4.4, "upper_mark_eV": -1.6}}, "states_at_the_fermi_level_per_eV_per_atom": 1.05, "mean_states_per_eV_per_atom_in_ranges_from_the_fermi_level": {"−1.5 to 0 eV": 1.04, "−0.3 to 0 eV": 1.03, "0 to 0.3 eV": 0.81, "0 to 1.5 eV": 1.0}, "shares_at_the_fermi_level_percent": {"Ti 3d": 28, "Nb 4d": 25, "Hf 5d": 20, "Rh 4d": 13, "the rest": 14}, "states_at_the_fermi_level_per_eV_per_atom_of_its_element": {"Hf 5d": 0.84, "Ti 3d": 1.16, "Nb 4d": 1.07, "Rh 4d": 0.55}}, "ground_state": {"method": "r²SCAN", "program": "our DFT code", "energy_above_hull_meV_per_atom": 65, "magnetic_order": "none"}, "notes_on_the_results": {"notes": ["Within 1.5 eV of the Fermi level the density of states, per eV and atom and averaged over about 0.1 eV, is highest (1.57) at +1.25 eV. Within 1.5 eV of the Fermi level it is lowest (0.63) at +0.35 eV."]}, "run_times": {"this_property": ["Our DFT code, r²SCAN single point with density of states (4 atoms, 726 k-points, 4,410-point k-mesh for the density of states): 25 s on 4 vCPUs (AMD EPYC)."]}}